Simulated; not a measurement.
{"formula": "Sr2P2S6", "space_group": "P2_1/c", "property": "point defect", "of": {"defect": "Cl on S's site", "site": ["S", "4e", 0.3602, 0.5037, 0.2589]}, "method": {"name": "HSE06 supercell at one k-point, with the atoms held where r²SCAN left them after a search in PBEsol, and corrected for its size", "program": "VASP 6.6.1, with our DFT code for the band gap and the permittivities, and pydefect 0.10.1 for the correction", "known_error": "Twenty donors' levels were 0.13 eV from measured ones on average, but the eight deeper than 0.1 eV were 0.3 off and the worst 1.2."}, "notes": ["Only the nearest neighbours are listed, so longer bonds may be left out.", "The remaining notes are on the crystal's structure and ground state.", "The gap in r²SCAN is typically 20 to 30% too narrow, by our tests."], "caution": "Some of these results are doubtful; see the notes after them.", "structure": {"cell": {"a": 6.717, "b": 7.632, "c": 11.436, "beta": 124.27}, "sites": [["Sr", "4e", 0.2092, 0.1132, 0.2493], ["P", "4e", 0.1285, 0.6071, 0.0655], ["S", "4e", 0.0894, 0.2025, 0.9415], ["S", "4e", 0.2794, 0.688, 0.9633], ["S", "4e", 0.3602, 0.5037, 0.2589]], "relaxed_in": "r²SCAN", "starting_structure": "a calculated one from the Materials Project"}, "values": {"host_band_gap_eV": 4.27, "stable_charges": null, "transition_levels": [{"charges": "+1/-1", "above_valence_band_eV": 2.11, "below_conduction_band_eV": 2.17}, {"charges": "-1/-3", "above_valence_band_eV": null, "below_conduction_band_eV": null}]}, "ground_state": {"method": "r²SCAN", "program": "our DFT code", "energy_above_hull_meV_per_atom": 0, "magnetic_order": "none"}, "notes_on_the_results": {"notes": ["Charges from +1 to −3 were calculated, in a supercell of 60 atoms whose images lie 10.2 Å apart. There, at one mean-value k-point, away from Γ, VASP relaxed 20 defect structures with PBEsol, and then, with r²SCAN, the best at each charge that the defect held. A relaxation stops, often at its first step in the second functional, once it is predicted to gain under 4 meV more in the first or 8 meV in the second, and that gain is counted. One that runs out of steps may have up to 50 meV left. The size correction (after Kumagai and Oba) uses a static permittivity of 7.9 to 8.9 by axis. Of three sites it is on the one that is lowest at a charge of +1, by 0.01 and 0.05 eV in PBEsol. Its other charges were started only there, and on another site its levels may differ.", "VASP then ran HSE06 on five of the defect's structures and on the perfect cell, with the atoms held. Those are the states that were stable in r²SCAN or might become so, and the hybrid hasn't tested any other charge. The valence-band top is the perfect cell's highest level, moved by r²SCAN's step from its k-point to the true top, and the gap of 4.3 eV is HSE06's by our DFT code.", "The study in r²SCAN has these doubts. At a charge of −3, but for the move of the conduction-band bottom to HSE06's, electrons are bound hardly more deeply than in the perfect crystal, if at all, and may lie on the host. So that charge isn't counted. Whether a charge more negative than −1 is stable isn't known, since that turns on an energy that this method can't give. The hybrid ran only on its structures, so a level beside a charge of −3 isn't settled here either.", "As the Fermi level rises through the gap, the defect's charge seems to go from +1 to −1, then −3. (+1/−1) lies 2.11 eV above the valence-band top and 2.17 eV below the conduction-band bottom. It takes more than one electron at once, but there the charge 0 lies 0.08 eV higher, so near that a negative U isn't shown. (−1/−3) isn't settled, and came out 3.76 eV above the valence-band top and 0.52 eV below the conduction-band bottom. It takes more than one electron at once (negative U), and there the charge −2 lies 0.35 eV higher.", "Counting from the valence-band top, the study from r²SCAN's energies, in the same gap, has (+1/0) at 2.09 eV; (0/−1) at 2.14 eV; (−1/−3) at 3.75 eV. Not all of that study's levels are settled.", "At a charge of +1, it has 1 P at 2.13 Å, where S had 1 P at 2.02 Å. At a charge of −1, it has 2 Sr at 2.77 to 2.80 Å, 2 P at 2.94 to 3.22 Å and 1 S at 3.16 Å, where S had 1 P at 2.02 Å, and lies 1.1 Å off the site. At a charge of −3, it has 2 Sr at 2.75 to 2.79 Å, 2 P at 2.97 to 3.23 Å and 1 S at 3.19 Å, where S had 1 P at 2.02 Å, and lies 1.1 Å off the site, and 2 S atoms have moved 0.7 to 0.8 Å towards the defect's site.", "HSE06 often makes so wide a gap too narrow, by a few tenths of an eV or, in the widest, by over 2 eV, so levels may lie further from one edge or both than is given, and one just inside the true gap may be missed."]}, "run_times": {"this_property": ["Our DFT code, r²SCAN single point (20 atoms, 24 k-points): 18 s on 4 vCPUs (Intel Xeon Platinum 8259CL).", "Our DFT code, HSE06 single point with band energies (20 atoms, 12 k-points, bands at 1 k-point): 78 s on 16 vCPUs (AMD EPYC).", "Our DFT code, r²SCAN single point with band energies (20 atoms, 36 k-points, bands at 4 k-points): 17 s on 4 vCPUs (AMD EPYC).", "Our DFT code, r²SCAN DFPT Γ-point phonons, permittivity and Born charges with their ground state (20 atoms, 24 k-points, further k-points of its own for the field's response): 48 s on 16 vCPUs (AMD EPYC).", "pydefect, finite-size charge corrections, 25 runs: 2 to 3 s each on 4 vCPUs (AMD EPYC), summing to 62 s.", "Its runs, timed or not, include those on the perfect crystal, and the semilocal search for the defect's structures."]}}